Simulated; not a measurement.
{"formula": "CrNbO4", "space_group": "C2/m", "property": "magnetic ground state among collinear orders", "method": {"name": "r²SCAN+U (U = 1 eV on Cr)", "program": "dft", "known_error": "On oxides and halides with a U in our tests, it told rightly whether a magnet has a net moment or is an antiferromagnet in 158 of 184, missed measured ordered moments by 0.3 μB on average, and gave an order to 10 of 11 that really have none. Its competing phases and elements may have used any of our builds. Put on one zero, their energies agreed within 0.13 meV per atom in nine of ten, but about one magnetic run in fifty ended in another state."}, "notes": ["The moments are spins alone, and a site's is that within a sphere whose radius is about 0.4 of its atom's shortest bond.", "A label such as Cr1 counts that element's sites, in the structure's order.", "In our tests on oxides, the gap in r²SCAN with a U missed measured ones by 0.5 eV on average, and was about as often too wide as too narrow."], "caution": "Some of these results are doubtful; see the notes after them.", "values": {"magnetic_order": "antiferromagnetic", "kind_of_order_is_decided_in_this_method": true, "net_moment_μB_per_formula_unit": 0.0, "site_moments_μB": {"Cr1": [2.34, -2.34], "Cr2": [2.34, -2.34]}, "list_of_orders": [{"order": "the ground state's order (spins opposed in all of the Cr1–Cr2 pairs at 3.00 Å, half of the Cr2–Cr2 pairs at 4.92 Å and none at 5.00 Å)", "energy_meV_per_magnetic_atom": -16.4}, {"order": "spins opposed in all of the Cr1–Cr2 pairs at 3.00 Å, all of the Cr2–Cr2 pairs at 4.92 Å and all at 5.00 Å", "energy_meV_per_magnetic_atom": -15.3}, {"order": "spins opposed in all of the Cr1–Cr2 pairs at 3.00 Å, half of the Cr2–Cr2 pairs at 4.92 Å and all at 5.00 Å", "energy_meV_per_magnetic_atom": -15.0}, {"order": "parallel spins", "energy_meV_per_magnetic_atom": 0}]}, "structure": {"cell": {"a": 9.571, "b": 8.759, "c": 7.747, "beta": 113.84}, "sites": [["Cr", "4g", 0, 0.1824, 0], ["Cr", "4i", 0.1821, 0, 0.3417], ["Nb", "4h", 0, 0.2226, 0.5], ["Nb", "4i", 0.2233, 0, 0.8585], ["O", "4i", 0.1473, 0, 0.0693], ["O", "4i", 0.1536, 0, 0.58], ["O", "8j", 0.0025, 0.15, 0.2547], ["O", "8j", 0.1536, 0.3371, 0.0747], ["O", "8j", 0.1627, 0.3462, 0.5843]], "relaxed_in": "r²SCAN+U (U = 1 eV on Cr)", "starting_structure": "a calculated one from the Alexandria database"}, "ground_state": {"method": "r²SCAN+U", "program": "dft", "energy_above_hull_meV_per_atom": 39}, "notes_on_the_results": {"notes": ["By their coarse meshes of k-points, the list's energies can be several meV off.", "The crystal lies 39 meV per atom above another structure of this formula, one from Alexandria in space group C2/m too but with its atoms arranged differently.", "Spins are opposed in all of the Cr1–Cr2 pairs at 2.98 Å and in none of the Cr1–Cr1 pairs at 3.20 Å.", "This is the lowest state found from 23 collinear starts. The list's distances and energies, per Cr, are from rougher runs with fewer k-points, on the structure relaxed from parallel spins. With the two compared states relaxed and with the full k-points, this state lies 18.2 meV per Cr below parallel spins. The list leaves out further states, from −15.0 up."]}}